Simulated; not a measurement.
{"formula": "Ba3Sr3Sb2N2", "space_group": "P6_3/mmc", "property": "point defect", "of": {"defect": "Li on Sr's site"}, "method": {"name": "DD-RSH-CAM supercell at one k-point, with the atoms held where r²SCAN+rVV10 left them after a search in PBEsol, and corrected for its size", "program": "VASP 6.6.1, with our DFT code for the band gap and the permittivities, and pydefect 0.10.1 for the correction", "known_error": "Four deep acceptors' levels were 0.4 to 1.2 eV deeper than measured."}, "notes": ["Charges from +3 to −1 were calculated, in a supercell of 60 atoms whose images lie 12.6 Å apart. There, at one mean-value k-point, away from Γ, VASP relaxed 18 defect structures with PBEsol, and then, with r²SCAN+rVV10, the best at each charge that the defect held. A relaxation stops, often at its first step in the second functional, once it is predicted to gain under 4 meV more in the first or 8 meV in the second, and that gain is counted. One that runs out of steps may have up to 50 meV left. The size correction (after Kumagai and Oba) uses a static permittivity of 28 to 36 by axis.", "Each charge's spin was chosen at a k-point that splits degenerate levels, and in PBEsol unless another came close there, so a higher one may be the true one. Only the nearest neighbours are listed, so longer bonds may be left out.", "The remaining notes are on the crystal's structure and ground state.", "Without spin–orbit coupling, a narrow gap in r²SCAN+rVV10 of a compound of Sb, Te, Hg or Tl can be too wide as well as too narrow."], "caution": "Some of these results are doubtful; see the notes after them.", "values": {"host_band_gap_eV": 1.43, "stable_charges": null, "transition_levels": [{"charges": "+3/+2", "above_valence_band_eV": null, "below_conduction_band_eV": null}, {"charges": "+2/-1", "above_valence_band_eV": 0.42, "below_conduction_band_eV": 1.01}]}, "structure": {"cell": {"a": 7.428, "c": 12.553}, "sites": [["Ba", "6h", 0.8277, 0.6554, 0.25], ["Sr", "6g", 0.5, 0, 0], ["Sb", "2a", 0, 0, 0], ["Sb", "2c", "1/3", "2/3", 0.25], ["N", "4f", "1/3", "2/3", 0.6147]], "relaxed_in": "r²SCAN+rVV10", "starting_structure": "a calculated one from the Materials Project"}, "ground_state": {"method": "r²SCAN+rVV10", "program": "our DFT code", "energy_above_hull_meV_per_atom": 12, "magnetic_order": "none"}, "notes_on_the_results": {"notes": ["VASP then ran DD-RSH-CAM on five of the defect's structures and on the perfect cell, with the atoms held. Those are the states that were stable in r²SCAN or might become so, and the hybrid hasn't tested any other charge. The valence-band top is the perfect cell's highest level, moved by r²SCAN's step from its k-point to the true top, and the gap of 1.4 eV is DD-RSH-CAM's by our DFT code. These values leave out spin–orbit coupling, which narrows the ground state's gap by 0.06 eV. DD-RSH-CAM's share of exact exchange falls from 100% at short range to 12% at long range, which is the inverse of the crystal's electronic permittivity, and is half way between at 0.4 Å.", "A carrier is widely spread in the hybrid. In so small a cell its exchange with itself and the size correction then make its level too deep, so that isn't settled.", "As the Fermi level rises through the gap, the defect's charge seems to go from +3 to +2, then −1. (+3/+2) isn't settled, and came out 0.13 eV above the valence-band top and 1.31 eV below the conduction-band bottom. (+2/−1) lies 0.42 eV above the valence-band top and 1.01 eV below the conduction-band bottom. It takes more than one electron at once (negative U), and there the charge +1 lies 0.19 eV higher and 0 lies 0.42 eV higher by a hydrogen-like estimate.", "Counting from the valence-band top, the study from r²SCAN+rVV10's energies, in HSE06's gap of 1.3 eV, has (0/−1) shallow, under 0.01 eV from the valence-band top by a hydrogen-like model.", "At a charge of −1, it has 2 N at 2.37 to 2.42 Å, where Sr had 2 N at 2.58 Å. At a charge of +2, with one unpaired electron and 83% of the atoms' spin on two N, it has 1 N at 2.02 Å, where Sr had 2 N at 2.58 Å (of which 1 N is now 5.31 Å away), and lies 0.7 Å off the site, and one N atom has moved 2.8 Å away from the defect's site, and two N have formed a bond of 1.28 Å. At a charge of +3, with two unpaired electrons and 82% of the atoms' spin on two N, it has 1 N at 2.00 Å, where Sr had 2 N at 2.58 Å (of which 1 N is now 5.25 Å away), and lies 0.8 Å off the site, and one N atom has moved 2.7 Å away from the defect's site, and two N have formed a bond of 1.25 Å.", "In DD-RSH-CAM some of the charge is in a band at a charge of 0, so that state is left out.", "At a charge of +2, DD-RSH-CAM leaves a force of 1.9 eV/Å, net of any in the perfect cell, on an atom, so that state might gain up to some tenths of an eV by relaxing. At a charge of +3 a carrier has a wide orbital, which in so small a cell gains up to 0.18 eV too much by exchange with itself, so it may be bound that much less.", "That near the valence-band top, and at so high a charge, (+3/+2) may not lie in the gap at all, given the error of the correction for the cell's size."]}, "run_times": {"this_property": ["Our DFT code, r²SCAN DFPT permittivity and Born charges with their ground state (20 atoms, 75 k-points, further k-points of its own for the field's response): 2.6 min on 16 vCPUs (AMD EPYC).", "Our DFT code, RPA@r²SCAN dielectric matrix at one q-point with its ground state (20 atoms, 4 k-points, 2,502 empty bands, 100 eV screening cutoff): 96 s on 16 vCPUs (AMD EPYC).", "Our DFT code, DD-RSH-CAM single point (20 atoms, 48 k-points): 2.5 min on 32 vCPUs (Intel Xeon).", "Our DFT code, DD-RSH-CAM's screened stand-in single point with band energies (20 atoms, 48 k-points, bands at 2 k-points): 2.3 min on 32 vCPUs (AMD EPYC).", "Our DFT code, r²SCAN single point, 2 runs (20 atoms): 14 s (18 k-points) and 14 s (75 k-points) on 4 vCPUs (Intel Xeon 6975P-C).", "Our DFT code, r²SCAN single point with band energies, 2 runs (20 atoms, 75 k-points): 14 s (bands at 3 k-points) and 87 s (bands at 48 k-points) on 4 vCPUs (Intel Xeon).", "Our DFT code, HSE06 single point with band energies (20 atoms, 48 k-points, bands at 2 k-points): 4.2 min on 32 vCPUs (Intel Xeon).", "Our DFT code, r²SCAN single point with band energies (20 atoms, 48 k-points, bands at 4 k-points): 29 s on 4 vCPUs (Intel Xeon).", "Our DFT code, r²SCAN DFPT Γ-point phonons, permittivity and Born charges with their ground state (20 atoms, 75 k-points, further k-points of its own for the field's response): 6.2 min on 16 vCPUs (Intel Xeon).", "pydefect, finite-size charge corrections, 24 runs: 2 to 4 s each on 4 vCPUs, summing to 59 s.", "Its runs, timed or not, include those on the perfect crystal, and the semilocal search for the defect's structures."]}}